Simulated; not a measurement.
{"step": "Si–H + NH₃ → Si–NH₂ + H₂", "site": "a dangling bond on Si, backed by three Si", "place": "0.7 Å into the Si from interface 2, the lower (001) face of Si under HfO₂", "stack": "HfO₂ on Si(001)", "series": ["a molecule that takes the H off one passivated site (at H124, a dangling bond on Si, backed by three Si) in a stack of HfO₂ on Si(001), by the molecule", "the step X–H + NH₃ → X–NH₂ + H₂ (X is the site's own atom), at the dangling bonds in a stack of HfO₂ on Si(001)"], "model": "The clean cell has 237 atoms and is 10.9 × 10.9 Å in the plane. It repeats 17 Å of Si and 14 Å of amorphous HfO₂, with no vacuum. The cell is a periodic stack of 17 Å of Si(001), at its own r²SCAN lattice in the plane, and 14 Å of amorphous HfO₂, of about 10.0 g/cm³. The channel's two faces have 24 Si–O and 4 Si–H bonds, and 2 Si–Si between their own atoms. The film has just enough oxygen to close every shell. The learned potentials NEP89 and PET-MAD melted the film and cooled it over about 160 ps, with restraints that kept the faces' chosen bonds, the layers and a small dipole, and kept it from crystallising. It was chosen from several such quenches for a clean gap and a weak field in the channel, in r²SCAN. r²SCAN made and undid 24 defects in it, to let it settle, and relaxed its atoms and its period. A real interface has many local structures, and this is only one model.", "method": "Plane-wave PAW DFT in our DFT code, with waves that fade out about a cutoff of 510 eV and end at 561, the one k-point (¼, ¼, ¼) and 0.01 eV of Gaussian smearing. A model of springs sketched routes for this step, with its possible partners and the sides from which they meet. PET-MAD and another learned potential followed those, and proposed 6 routes. The meta-GGA r²SCAN took a single point at each one's top, and relaxed the ends of the lowest 3, with all atoms free in a fixed lattice. It ran a climbing-image nudged elastic band of five inner images on 3 of them, and the one with about the lowest top is given, with a preference for the named bonds and for low ends. The screened hybrid HSE06 then relaxed that route's ends and band again. The values in the double range-separated hybrid HISS are single points on HSE06's structures. The values in r²SCAN+rVV10 and the GGA RPBE are single points on r²SCAN's structures. The periodic images of each stage's fitted dipole are removed by this study's own model of layered dielectrics. Every functional's start, top and end were solved with a search for lower electronic states. This is one step at one site of one model, and another mechanism can be lower. The energies have no vibrations, tunnelling or temperature.", "known_errors": "Against 10 measured activation energies of H₂'s reaction with dangling bonds and of the H's loss, with zero-point terms, HSE06 was 0.35 eV off on average (16% of their size). That missed our marks, but beat predicting no change between like cases. The others' mean misses were: HISS 0.36 eV (17%), r²SCAN 0.39 eV (18%). At the Si and Ge of a channel, its barriers counted from H₂ in the gas were on average 0.33 eV too low (21%), and its energies to free an H atom 0.48 eV too high (18%). Some of the measured barriers count from H₂ dissolved in the oxide, which could move that first error by 0.1 eV (6%) either way. Those are all in Si, SiGe, SiC or SiO₂, and no other material's, passivant's or step's energy was checked. In 162 cases drawn at random, a wider search from another seed found a top over 0.1 eV lower in r²SCAN for 11, by up to 1.05 eV (65% of its barrier). In 124 cases, VASP's r²SCAN barrier on the same structures differed by 0.01 eV on average (0.9%).", "notes": ["In HSE06 and r²SCAN the program warned that an end may lie above its minimum, which would make the barrier from it too low.", "In HSE06 and r²SCAN the path passes a well of at least 0.22 eV, so it is more than one step, and only one of its tops was climbed.", "In r²SCAN another route's end, with the products placed otherwise, lies 0.27 eV under this one's, so the barrier from there is that much higher.", "The two paths differ in whether Hf169–H238 changes, so some of the functionals' spread may come from that."], "conventions": "The reaction energy is the end's less the start's. Each is this route's own local minimum, with the reactants or the products side by side, and their lowest form can lie well under it. Atoms keep their numbers in the clean stack, but for added ones and the site's own H, which follow those, and z runs across the layers. Each near atom is given in one periodic image, so a bond may cross the cell's edge. An IAO charge is an atom's charge in our DFT code's intrinsic atomic orbitals.", "bonds_in_HSE06": {"broken": ["Si6–H238", "Hf174–N239", "N239–H242"], "formed": ["Si6–N239", "Hf169–N239", "H238–H242"]}, "barrier_eV": {"HSE06": 1.14, "HISS": 1.2, "r²SCAN": 1.14, "r²SCAN+rVV10": 1.15, "RPBE": 1.05}, "reverse_barrier_eV": {"HSE06": 1.17, "HISS": 1.25, "r²SCAN": 1.13, "r²SCAN+rVV10": 1.13, "RPBE": 1.05}, "reaction_energy_eV": {"HSE06": -0.03, "HISS": -0.06, "r²SCAN": 0.01, "r²SCAN+rVV10": 0.02, "RPBE": 0.0}, "eV over the neutral passivated site alone and NH₃ in the gas": {"start": {"HSE06": -0.34, "HISS": -0.46, "r²SCAN": -0.58, "r²SCAN+rVV10": -0.88, "RPBE": 0.32}, "top": {"HSE06": 0.8, "HISS": 0.74, "r²SCAN": 0.56, "r²SCAN+rVV10": 0.27, "RPBE": 1.37}, "end": {"HSE06": -0.37, "HISS": -0.52, "r²SCAN": -0.57, "r²SCAN+rVV10": -0.86, "RPBE": 0.32}}, "agreement_of_the_functionals": {"spread_of_the_barrier": "0.15 eV, or 13% of HSE06's barrier", "all_give_the_reaction_energy_one_sign": false}, "paths": {"HSE06": {"distance_along_it_angstrom": [0.0, 2.12, 4.62, 7.69, 10.25, 12.91, 15.65], "uncorrected_energy_eV": [0.0, 0.64, 0.43, 0.6, 1.14, 0.71, -0.03], "lengths_angstrom": {"Si6–H238": [1.53, 1.55, 1.74, 2.69, 2.68, 2.14, 2.53], "Si6–N239": [3.43, 2.7, 1.95, 1.79, 1.82, 1.82, 1.8], "Hf169–N239": [4.09, 3.8, 3.44, 2.9, 2.61, 2.37, 2.37], "Hf174–N239": [2.34, 3.46, 3.66, 3.92, 4.29, 4.6, 4.26], "H238–H242": [2.29, 2.12, 2.32, 0.78, 0.76, 0.76, 0.75], "N239–H242": [1.01, 1.01, 1.02, 1.75, 1.91, 2.46, 3.24]}}, "r²SCAN": {"distance_along_it_angstrom": [0.0, 2.5, 5.41, 8.51, 11.0, 13.57, 16.3], "uncorrected_energy_eV": [0.0, 0.57, 0.35, 0.62, 1.14, 0.77, 0.01], "lengths_angstrom": {"Si6–H238": [1.54, 1.56, 1.72, 2.69, 2.68, 2.15, 2.51], "Si6–N239": [3.41, 2.75, 1.96, 1.79, 1.82, 1.82, 1.8], "Hf169–H238": [2.44, 2.24, 2.02, 2.08, 2.18, 3.44, 4.81], "Hf169–N239": [4.08, 3.8, 3.4, 2.92, 2.61, 2.38, 2.37], "Hf174–N239": [2.35, 3.45, 3.68, 3.88, 4.26, 4.56, 4.23], "H238–H242": [2.29, 2.09, 2.37, 0.78, 0.75, 0.76, 0.74], "N239–H242": [1.02, 1.02, 1.02, 1.74, 1.93, 2.46, 3.2]}}}, "hydrogen's_vibrations_in_r²SCAN": {"moving_atoms_with_all_others_held": ["H238", "H242"], "harmonic_modes_per_cm": {"start": [621, 742, 986, 1217, 1865, 3363], "top": ["344i", 675, 896, 996, 1092, 4147], "end": [202, 318, 417, 505, 779, 4277]}, "zero_point_energy_to_add_eV": {"barrier": {"H": -0.061, "D": -0.043}, "reverse_barrier": {"H": 0.081, "D": 0.057}, "reaction_energy": {"H": -0.142, "D": -0.101}}}, "rates": {"about": "Estimates as (kT/h) exp(−barrier/kT), with any zero-point term above, and with no entropy or tunnelling. They are for atoms that already lie as at that end, so the supply of a reactant isn't in them. A barrier under 0.15 eV has none, nor has a path with no top between its ends, or an end that is held or that lies over a dip. The isotope ratio is from the harmonic partition functions of the modes above. An error of 0.1 eV is a factor of 18 at 125 °C, and of 6 at 400 °C.", "forward at 125 °C": {"log10_per_second": {"HSE06": -0.7, "HISS": -1.5, "r²SCAN": -0.7, "r²SCAN+rVV10": -0.9, "RPBE": 0.4}, "spread_in_decades": 1.9, "rate_over_that_with_D_for_every_moving_H": 1.7}, "forward at 400 °C": {"log10_per_second": {"HSE06": 5.1, "HISS": 4.6, "r²SCAN": 5.1, "r²SCAN+rVV10": 5.0, "RPBE": 5.7}, "spread_in_decades": 1.1, "rate_over_that_with_D_for_every_moving_H": 1.5}, "reverse at 125 °C": {"log10_per_second": {"HSE06": -2.9, "HISS": -3.9, "r²SCAN": -2.4, "r²SCAN+rVV10": -2.4, "RPBE": -1.4}, "spread_in_decades": 2.5, "rate_over_that_with_D_for_every_moving_H": 0.9}, "reverse at 400 °C": {"log10_per_second": {"HSE06": 3.8, "HISS": 3.2, "r²SCAN": 4.1, "r²SCAN+rVV10": 4.1, "RPBE": 4.7}, "spread_in_decades": 1.5, "rate_over_that_with_D_for_every_moving_H": 1.2}}, "electrons_in_HSE06": {"gap of Si, eV": 1.13, "start": {"iao_charges": {"H238": -0.17, "N239": -0.74, "H240": 0.28, "H241": 0.32, "H242": 0.31, "Si6": 0.05}}, "top": {"iao_charges": {"H238": 0.06, "N239": -0.87, "H240": 0.31, "H241": 0.32, "H242": 0.05, "Si6": 0.33}}, "end": {"iao_charges": {"H238": -0.08, "N239": -0.88, "H240": 0.31, "H241": 0.33, "H242": 0.08, "Si6": 0.35}}}, "ends_in_HSE06": {"start": [{"atom": "H238", "bonds_angstrom": {"Si6": 1.533}}, {"atom": "N239", "bonds_angstrom": {"H240": 1.011, "H241": 1.012, "H242": 1.015, "Hf174": 2.342}, "bond_angles_degrees": [106.4, 106.9, 107.8, 110.4, 111.8, 113.1]}, {"atom": "H240", "bonds_angstrom": {"N239": 1.011}}, {"atom": "H241", "bonds_angstrom": {"N239": 1.012}}, {"atom": "H242", "bonds_angstrom": {"N239": 1.015}}, {"atom": "Si6", "bonds_angstrom": {"H238": 1.533, "Si13": 2.317, "Si14": 2.378, "Si7": 2.393}, "bond_angles_degrees": [100.2, 105.3, 105.9, 112.7, 113.7, 118.7]}], "end": [{"atom": "H238", "bonds_angstrom": {"H242": 0.748}}, {"atom": "N239", "bonds_angstrom": {"H241": 1.021, "H240": 1.032, "Si6": 1.804, "Hf169": 2.369}, "bond_angles_degrees": [98.4, 100.4, 105.5, 110.3, 112.2, 127.5]}, {"atom": "H240", "bonds_angstrom": {"N239": 1.032}}, {"atom": "H241", "bonds_angstrom": {"N239": 1.021}}, {"atom": "H242", "bonds_angstrom": {"H238": 0.748}}, {"atom": "Si6", "bonds_angstrom": {"N239": 1.804, "Si13": 2.32, "Si14": 2.352, "Si7": 2.426}, "bond_angles_degrees": [105.0, 106.0, 106.6, 109.2, 113.4, 116.2]}]}, "near_atoms_in_HSE06_angstrom": {"start": {"H242": [2.28, -0.88, -0.63], "H238": [0.54, -0.6, 0.82], "N239": [2.96, -0.4, -0.04], "H240": [2.5, -0.22, 0.84], "Hf169": [-0.77, -1.84, -0.9], "O125": [-1.09, 2.0, 0.64], "O137": [1.38, 1.38, -1.48], "O158": [-1.63, -0.04, -1.23], "Si6": [0.46, -0.23, 2.31], "Hf147": [-0.58, 1.9, -1.28], "O225": [0.78, -1.28, -2.08], "Si7": [-1.08, 1.59, 2.21], "H241": [3.71, -1.05, 0.13], "O152": [0.55, -3.45, -1.01], "Hf217": [1.39, 0.32, -3.29], "O121": [3.42, 2.36, 0.71], "Si13": [-0.37, -2.11, 3.37], "Hf174": [3.73, 1.55, -1.09], "Si14": [2.41, 0.63, 3.36], "O187": [3.38, 0.38, -2.83], "Hf223": [1.62, -3.13, -2.88], "O126": [1.01, 4.46, 0.37], "Si15": [-0.19, 3.39, 3.39], "O167": [3.44, -2.49, -2.35], "Si3": [4.01, 1.81, 2.1], "O155": [5.18, -0.02, -1.23], "Si21": [-1.7, -0.76, 4.77], "O119": [3.81, -3.54, 0.31], "Si24": [1.16, 2.05, 4.76], "Si8": [0.78, 4.96, 1.88], "O118": [5.16, 0.69, 1.74], "Hf212": [5.01, -1.16, -2.89], "Si1": [4.2, -3.85, 1.84]}, "top, those over 0.1 Å from the start": {"H242": [0.0, 0.0, 0.0], "H238": [-0.73, 0.14, 0.14], "N239": [1.2, -1.28, 0.76], "H240": [1.83, -0.78, 0.15], "O158": [-1.87, 0.0, -1.57], "Si6": [0.77, -0.4, 2.29], "Hf147": [-0.69, 1.95, -1.34], "O225": [0.64, -1.23, -2.22], "Si7": [-0.91, 1.5, 2.16], "H241": [1.65, -2.17, 0.93], "O152": [0.5, -3.4, -1.09], "Hf217": [1.3, 0.37, -3.38], "O121": [3.31, 2.09, 0.74], "Si13": [-0.24, -2.13, 3.47], "Hf174": [3.6, 1.68, -1.19], "Si14": [2.54, 0.56, 3.47], "O187": [3.28, 0.46, -2.85], "Hf223": [1.55, -3.07, -2.94], "Si15": [-0.07, 3.32, 3.35], "O167": [3.34, -2.46, -2.33], "Si3": [4.06, 1.7, 2.12], "O155": [4.91, 0.01, -1.11], "Si21": [-1.59, -0.79, 4.81], "Si24": [1.26, 2.01, 4.78], "O118": [5.28, 0.67, 1.77], "Hf212": [4.87, -1.11, -2.87]}, "end, those over 0.1 Å from the start": {"H242": [1.56, 2.28, 1.06], "H238": [1.07, 2.04, 1.58], "N239": [0.82, -0.83, 0.56], "H240": [1.16, -0.05, -0.03], "O125": [-1.17, 1.77, 0.6], "O137": [1.37, 1.28, -1.4], "O158": [-1.71, -0.04, -1.48], "Si6": [0.57, -0.34, 2.27], "O225": [0.62, -1.31, -2.27], "Si7": [-1.08, 1.44, 2.18], "H241": [1.54, -1.55, 0.5], "O121": [3.47, 2.18, 0.69], "Hf174": [3.77, 1.68, -1.19], "Si14": [2.44, 0.54, 3.39], "Si15": [-0.22, 3.3, 3.33], "Si3": [4.05, 1.67, 2.11], "O155": [5.03, 0.02, -1.13], "O118": [5.22, 0.6, 1.76]}}, "other_routes_in_r²SCAN": ["Its top lies 0.11 eV under the given one's, and in it Si6–N239 doesn't change as named.", "Its top lies 0.19 eV over the given one's."], "run_times": ["r²SCAN relaxation in our DFT code (237 atoms): 120 s on 16 vCPUs (AMD EPYC).", "r²SCAN single point with a search for lower states in our DFT code, 4 runs (237 to 241 atoms): 243 to 902 s each on 16 vCPUs (AMD EPYC, Intel Xeon).", "sketches of the reaction's routes from a model of springs, 2 runs: 5 to 6 s each on 2 vCPUs (AMD EPYC).", "searches for saddles and their ends with a learned potential, and not DFT, 2 runs (241 atoms): 159 to 179 s each on one shared H100.", "r²SCAN single point in our DFT code, 16 runs (241 atoms): 62 to 144 s each on 16 vCPUs (AMD EPYC, Intel Xeon, Intel Xeon 6975P-C).", "r²SCAN relaxation of a reaction's end in our DFT code, 24 runs (241 atoms): 120 to 1,552 s each on 16 vCPUs (AMD EPYC, Intel Xeon, Intel Xeon 6975P-C, Intel Xeon Platinum 8488C).", "search of the reaction's routes with the learned potential PET-MAD, 2 runs (241 atoms): 989 to 996 s each on 16 vCPUs (AMD EPYC).", "r²SCAN elastic band in our DFT code, 5 runs (241 atoms): 1,098 to 3,348 s each on 16 vCPUs (AMD EPYC, Intel Xeon).", "HSE06 relaxation in our DFT code (237 atoms): 712 s on 16 vCPUs (AMD EPYC).", "HSE06 single point with a search for lower states in our DFT code (237 atoms): 1,194 s on 32 vCPUs (AMD EPYC).", "HSE06 relaxation of a reaction's end in our DFT code, 2 runs (241 atoms): 1,829 to 1,943 s each on 16 vCPUs (Intel Xeon).", "HSE06 elastic band in our DFT code (241 atoms): 10,395 s on 32 vCPUs (Intel Xeon).", "HSE06 single point with a search for lower states in our DFT code, 3 runs (241 atoms): 61 to 64 s each on one H100.", "HISS single point with a search for lower states in our DFT code, 3 runs (241 atoms): 79 to 80 s each on one H100.", "HISS single point with a search for lower states in our DFT code (237 atoms): 1,365 s on 32 vCPUs (AMD EPYC).", "RPBE single point with a search for lower states in our DFT code, 4 runs (237 to 241 atoms): 136 to 507 s each on 16 vCPUs (AMD EPYC, Intel Xeon).", "r²SCAN+rVV10 single point with a search for lower states in our DFT code, 4 runs (237 to 241 atoms): 206 to 564 s each on 16 vCPUs (AMD EPYC, Intel Xeon).", "r²SCAN displacements of hydrogen in our DFT code, 3 runs (241 atoms): 591 to 897 s each on 16 vCPUs (Intel Xeon)."]}